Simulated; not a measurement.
{"formula": "Y3Rh2PdSn3", "space_group": "P-62m", "property": "plasma frequency and Fermi velocity", "method": {"name": "r²SCAN", "program": "The DFT code and BoltzTraP2 26.3.1", "known_error": "In our tests on 28 metals, its plasma frequencies missed the measured ones by 13% in the median and were mostly too high, most of all in the magnets Fe and FeSn, at 1.7 and 2.6 times the measured."}, "notes": ["BoltzTraP2 interpolated the bands from 247 irreducible k-points. The sums over the Fermi surface are at 300 K, without spin–orbit coupling. The plasma frequency is Drude's, unscreened. All electrons are taken to have one mean free path λ, which isn't calculated. Correlations that make electrons heavier are left out."], "structure": {"cell": {"a": 7.597, "c": 3.81}, "sites": [["Y", "3f", 0.405, 0, 0], ["Rh", "2d", "1/3", "2/3", 0.5], ["Pd", "1a", 0, 0, 0], ["Sn", "3g", 0.7328, 0, 0.5]], "relaxed_in": "r²SCAN", "starting_structure": "a calculated one from the Open Quantum Materials Database"}, "values": {"plasma_frequency_eV": 3.49, "rms_fermi_velocity_1e5_m_per_s": 5.09, "resistivity_times_mean_free_path_1e-16_ohm_m2": 22.4, "lowest_plasma_frequency_eV": 2.59, "highest_plasma_frequency_eV": 4.82, "resistivity_times_mean_free_path_along_best_axis_1e-16_ohm_m2": 12.6, "resistivity_times_mean_free_path_along_worst_axis_1e-16_ohm_m2": 36.8}, "ground_state": {"method": "r²SCAN", "program": "dft", "energy_above_hull_meV_per_atom": 22, "magnetic_order": "none"}, "notes_on_the_results": {"notes": ["The plasma frequency is 2.59 eV in the ab plane and 4.82 along c, with a root mean square of 3.49. On their own k-mesh, these sums have 0.38 states per eV and atom at the Fermi level.", "The resistivity times λ is 36.8 × 10⁻¹⁶ Ω m² in the ab plane and 12.6 along c, with a harmonic mean of 22.4."]}, "run_times": {"this_property": ["r²SCAN single point with band energies, 2 runs (9 atoms, 270 k-points): 22 s (bands at 49 k-points) and 30 s (bands at 108 k-points) on 4 vCPUs (AMD EPYC).", "r²SCAN single point with band energies, 3 runs (9 atoms, 270 k-points): from 25 s to 27 s (both of those: bands at 320 k-points) on 16 vCPUs (AMD EPYC), summing to 78 s.", "BoltzTraP2, band interpolation and Boltzmann transport, 3 runs (9 atoms, 6 bands): from 5 s (49 irreducible k-points) to 7 s (247 irreducible k-points) on 4 vCPUs (AMD EPYC), summing to 17 s.", "Together these used 25 vCPU-minutes."]}}